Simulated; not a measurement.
{"formula": "Ba2MgGa2P4", "space_group": "C2/m", "property": "point defect", "of": {"defect": "Li on Mg's site"}, "method": {"name": "DD-RSH-CAM supercell at one k-point, with the atoms held where r²SCAN left them after a search in PBEsol, and corrected for its size", "program": "VASP 6.6.1, with our DFT code for the band gap and the permittivities, and pydefect 0.10.1 for the correction", "known_error": "Four deep acceptors' levels were 0.4 to 1.2 eV deeper than measured."}, "notes": ["Charges from +1 to −1 were calculated, in a supercell of 54 atoms whose images lie 10.6 Å apart. There, at one mean-value k-point, away from Γ, VASP relaxed nine defect structures with PBEsol, and then, with r²SCAN, the best at each charge that the defect held. A relaxation stops, often at its first step in the second functional, once it is predicted to gain under 4 meV more in the first or 8 meV in the second, and that gain is counted. One that runs out of steps may have up to 50 meV left. The size correction (after Kumagai and Oba) uses a static permittivity of 18 to 36 by axis.", "This Li has no valence electron left to give once the defect's charge is −1, so at +1 the further holes are on the host's atoms. Only the nearest neighbours are listed, so longer bonds may be left out."], "structure": {"cell": {"a": 15.57, "b": 3.944, "c": 7.37, "beta": 108.85}, "sites": [["Ba", "4i", 0.1223, 0, 0.5443], ["Mg", "2a", 0, 0, 0], ["Ga", "4i", 0.3335, 0, 0.0152], ["P", "4i", 0.214, 0, 0.1839], ["P", "4i", 0.4794, 0, 0.2307]], "relaxed_in": "r²SCAN", "starting_structure": "a calculated one from the Alexandria database"}, "values": {"host_band_gap_eV": 0.97, "stable_charges": [1, -1], "transition_levels": [{"charges": "+1/-1", "above_valence_band_eV": 0.64, "below_conduction_band_eV": 0.33}]}, "ground_state": {"method": "r²SCAN", "program": "our DFT code", "energy_above_hull_meV_per_atom": 72, "magnetic_order": "none"}, "notes_on_the_results": {"notes": ["VASP then ran DD-RSH-CAM on two of the defect's structures and on the perfect cell, with the atoms held. Those are the states that were stable in r²SCAN or might become so, and the hybrid hasn't tested any other charge. The valence-band top is the perfect cell's highest level, moved by r²SCAN's step from its k-point to the true top, and the gap of 1.0 eV is DD-RSH-CAM's by our DFT code. DD-RSH-CAM's share of exact exchange falls from 100% at short range to 10% at long range, which is the inverse of the crystal's electronic permittivity, and is half way between at 0.4 Å.", "As the Fermi level rises through the gap, the defect's charge goes from +1 to −1. (+1/−1) lies 0.64 eV above the valence-band top and 0.33 eV below the conduction-band bottom. It takes more than one electron at once (negative U), and there the charge 0 lies 0.32 eV higher by a hydrogen-like estimate.", "Counting from the valence-band top, the study from r²SCAN's energies, in HSE06's gap of 0.9 eV, has (+1/−1) at 0.59 eV. That puts (+1/−1) 0.33 eV below HSE06's conduction-band bottom.", "At a charge of −1, it has 6 P at 2.70 to 3.22 Å and 4 Ga at 3.23 to 3.27 Å, where Mg had 6 P at 2.69 to 3.17 Å and 4 Ga at 3.29 Å. At a charge of +1, it has 6 P at 2.52 to 3.26 Å, where Mg had 6 P at 2.69 to 3.17 Å, and lies 0.4 Å off the site, and two P have formed a bond of 2.30 Å.", "The remaining notes are on the crystal's structure and ground state.", "At its size, the gap in r²SCAN is typically 20 to 40% too narrow, by our tests, and can be under half the real one."]}, "run_times": {"this_property": ["Our DFT code, r²SCAN DFPT permittivity and Born charges with their ground state (9 atoms, 135 k-points, 450-point k-mesh for the density and further k-points of its own for the field's response): 1.7 min on 16 vCPUs (AMD EPYC).", "Our DFT code, RPA@r²SCAN dielectric matrix at one q-point with its ground state (9 atoms, 4 k-points, 893 empty bands, 150 eV screening cutoff): 21 s on 16 vCPUs (Intel Xeon).", "Our DFT code, DD-RSH-CAM single point (9 atoms, 80 k-points): 96 s on 16 vCPUs (Intel Xeon).", "Our DFT code, DD-RSH-CAM's screened stand-in single point with band energies (9 atoms, 80 k-points, bands at 5 k-points): 2.9 min on 16 vCPUs (AMD EPYC).", "Our DFT code, r²SCAN single point (9 atoms, 48 k-points): 11 s on 4 vCPUs (AMD EPYC).", "Our DFT code, HSE06 single point with band energies (9 atoms, 80 k-points, bands at 5 k-points): 2.4 min on 16 vCPUs (AMD EPYC).", "Our DFT code, r²SCAN single point with band energies (9 atoms, 96 k-points, bands at 4 k-points): 13 s on 4 vCPUs (AMD EPYC).", "Our DFT code, r²SCAN DFPT Γ-point phonons, permittivity and Born charges with their ground state (9 atoms, 135 k-points, 450-point k-mesh for the density and further k-points of its own for the field's response): 72 s on 16 vCPUs (AMD EPYC).", "pydefect, finite-size charge corrections, 10 runs: 2 to 3 s each on 4 vCPUs (AMD EPYC), summing to 22 s.", "Its runs, timed or not, include those on the perfect crystal, and the semilocal search for the defect's structures."]}}